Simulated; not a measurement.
{"formula": "HfZrO4", "space_group": "Cmmm", "property": "point defect", "of": {"defect": "La on Zr's site"}, "method": {"name": "DD-RSH-CAM supercell at one k-point, with the atoms relaxed from where r²SCAN left them after a search in PBEsol, and corrected for its size, with r²SCAN's changes of energy in a larger supercell of 144 atoms", "program": "VASP 6.6.1, with our DFT code for the band gap and the permittivities, and pydefect 0.10.1 for the correction", "known_error": "Four deep acceptors' levels were 0.4 to 1.2 eV deeper than measured; those tests had no larger supercell and no relaxation in the hybrid. This method failed a later check on impurities of many sorts, though it would have passed without the cases in Ge. It missed 6 of 24 measured levels, and we allowed at most a fifth. With each missed one put at a band edge, it was off by 19% of the gap on average, and a guess of mid-gap by 28%. That leaves out 82 more, which it hadn't settled or hadn't been run for. Of the 17 in hosts other than Ge it missed 3, and was off by 14%, against that guess's 25%."}, "notes": ["Charges from +1 to −1 were calculated, in a supercell of 72 atoms whose images lie 9.7 Å apart. There, at one mean-value k-point, away from Γ, VASP relaxed 14 defect structures with PBEsol, and then, with r²SCAN, the best at each charge that the defect held. A relaxation stops, often at its first step in the second functional, once it is predicted to gain under 4 meV more in the first or 8 meV in the second, and that gain is counted. One that runs out of steps may have up to 50 meV left. The size correction (after Kumagai and Oba) uses a static permittivity of 27 to 32 by axis.", "Where La has a partly filled d or f shell, its levels are less sure, since its starting structures and spins come from semilocal functionals, and a hybrid too can misplace such a shell.", "This La has no valence electron left to give once the defect's charge is −1, so at +1 the further holes are on the host's atoms. Only the nearest neighbours are listed, so longer bonds may be left out.", "The remaining notes are on the crystal's structure and ground state.", "The gap in r²SCAN is typically 20 to 30% too narrow, by our tests."], "caution": "Some of these results are doubtful; see the notes after them.", "structure": {"cell": {"a": 6.856, "b": 6.871, "c": 3.238}, "sites": [["Hf", "2a", 0, 0, 0], ["Zr", "2c", 0.5, 0, 0.5], ["O", "4g", 0.3043, 0, 0], ["O", "4j", 0, 0.1935, 0.5]], "relaxed_in": "r²SCAN", "starting_structure": "a calculated one from the Materials Project"}, "values": {"host_band_gap_eV": 6.45, "stable_charges": [1, 0, -1], "further_charges_may_be_stable": true, "transition_levels": [{"charges": "+1/0", "above_valence_band_eV": 0.92, "below_conduction_band_eV": 5.52}, {"charges": "0/-1", "above_valence_band_eV": 1.32, "below_conduction_band_eV": 5.13}], "capture_of_a_carrier": {"charge_before": 0, "captures": "electron", "zero_phonon_line_eV": 5.13, "relaxation_energy_eV": 1.44, "mean_phonon_energy_meV": 49, "huang_rhys_factor": 29.6, "classical_barrier_to_nonradiative_capture_eV": 2.37, "emission_peak_if_radiative_eV": 3.69, "emission_width_at_300_K_eV": 0.73}}, "ground_state": {"method": "r²SCAN", "program": "our DFT code", "energy_above_hull_meV_per_atom": 52, "magnetic_order": "none"}, "notes_on_the_results": {"notes": ["VASP then relaxed the perfect cell and three of the defect's structures in DD-RSH-CAM, on the same lattice. The perfect cell's atoms moved by up to 0.01 Å, which gained 0.03 eV, and the defect's structures were given the same moves beforehand. The valence-band top is the perfect cell's highest level, moved by r²SCAN's step from its k-point to the true top, and the gap of 6.4 eV is DD-RSH-CAM's by our DFT code. These values leave out spin–orbit coupling, which hardly changes the ground state's gap. DD-RSH-CAM's share of exact exchange falls from 100% at short range to 22% at long range, which is the inverse of the crystal's electronic permittivity, and is half way between at 0.3 Å. Where a band edge is made of d levels whose shell isn't full, DD-RSH-CAM's gap can be far too wide: by 1 to 3 eV in the monoxides from MnO to NiO (Liu et al., 2020, J. Phys.: Condens. Matter 32, 015502). In our tests it is 0.7 eV too wide in TiO₂, whose shell is empty, and in LiCoO₂, whose cobalt has no moment, it is 6.5 eV where HSE06 gives 4.2.", "With r²SCAN, VASP also relaxed the states that are stable or nearly so in a larger supercell, of 144 atoms whose images lie 13.7 Å apart, and corrected them likewise. That changed their energies by −0.12 eV at +1, −0.10 eV at 0 and −0.08 eV at −1. DD-RSH-CAM wasn't run in that cell, and its energies at those charges are given the same changes.", "As the Fermi level rises through the gap, the defect's charge goes from +1 to 0, then −1. (+1/0) lies 0.92 eV above the valence-band top and 5.52 eV below the conduction-band bottom. (0/−1) lies 1.32 eV above the valence-band top and 5.13 eV below the conduction-band bottom.", "Counting from the valence-band top, the study from r²SCAN's energies, in HSE06's gap of 5.3 eV, has (0/−1) at 0.60 eV. That puts (0/−1) 4.70 eV below HSE06's conduction-band bottom. That study's energy at a charge of 0 isn't plain r²SCAN's, whose self-interaction tends to spread a carrier. The trapped hole's energy is taken from its orbital, as calculated in the same structure without that carrier.", "At a charge of −1, it has 6 O at 2.31 to 2.39 Å, where Zr had 6 O at 2.10 Å. At a charge of 0, with one unpaired electron and 79% of the atoms' spin on one O, it has 6 O at 2.31 to 2.40 Å, where Zr had 6 O at 2.10 Å. At a charge of +1, it has 6 O at 2.22 to 2.50 Å, where Zr had 6 O at 2.10 Å, and lies 0.6 Å off the site, and one O atom has moved 1.2 Å off its site, and two O have formed a bond of 1.45 Å.", "The defect's own relaxation in DD-RSH-CAM gained 0.08 eV at +1, 0.14 eV at 0 and 0.03 eV at −1. With self-interaction taken out, the study in r²SCAN traps a hole 0.60 eV from the valence-band top, at a charge of 0. Methods can differ by half an eV or more on such a carrier, even on one structure.", "At a charge of 0 the defect can capture an electron from the conduction-band bottom, which frees 5.13 eV. The atoms then move, by 4.2 amu^½ Å in mass-weighted distance, and give 1.44 eV to phonons, so the emission peaks at 3.69 eV. Of that relaxation, 0.21 eV is the correction for the cell's size, mostly for the ions' polarisation beyond it. The motion and its forces are only those within the cell. By the forces that set off that motion, the phonons' mean energy is 49 meV, and so the Huang–Rhys factor is 30. That makes the band 0.62 eV wide at half its height in the cold, and 0.73 eV at 300 K. The two states' parabolas cross 2.4 eV up, which is the classical barrier to capture without light. Any error in DD-RSH-CAM's gap passes into these energies. Stiff modes rule the phonons' mean energy, so the Huang–Rhys factor is a lower bound. This hybrid's light wasn't checked against measurement.", "No starting structure put a second hole into the first one's distortion, so a state with two may lie lower than any here, which would deepen its level or add one.", "In the study in r²SCAN, the last hole at a charge of +1 is bound hardly more deeply, if at all, than one that traps itself in the perfect crystal, which gains 0.34 eV with its self-interaction avoided. So it may belong or pass to the host, and that charge may not be stable.", "The functionals r²SCAN, HSE06 and DD-RSH-CAM agree that this defect can turn negative (an acceptor level), but not on whether it can also turn positive (a donor level): in r²SCAN it is stable at a charge of 0 and −1; in HSE06 at +1 and −1; in DD-RSH-CAM at +1, 0 and −1. A level counts here however deep it is, and needn't dope the crystal. Further charges may be stable in each. The one level that can be compared is (0/−1): r²SCAN and DD-RSH-CAM put it 11% and 20% of the way up their gaps, and differ by 9% of the gap. These results aren't independent: each hybrid starts from r²SCAN's structures and spins and tries no other charge, and r²SCAN takes HSE06's band edges.", "Across a series of dopants on Zr's site in this crystal, r²SCAN, HSE06 and DD-RSH-CAM agree on the trend of the levels that all three give as values. Among 10 dopants, 11 pairs of those levels have the same charges and lie at least 5% of the gap apart in some functional, and all three put 11 of these pairs in the same order. That leaves out any level that one of them doesn't settle, on which they may agree less. On whether a dopant can turn positive, negative, both or neither anywhere in the gap, they agree for 6 of the 8 whose stable charges all three give.", "The remaining notes are on the crystal's structure and ground state.", "Another structure of this formula, one from the Materials Project in space group I4_1md, lies 15 meV per atom below the crystal."]}, "run_times": {"this_property": ["Our DFT code, r²SCAN DFPT permittivity and Born charges with their ground state (6 atoms, 128 k-points, further k-points of its own for the field's response): 17 s on 4 vCPUs (AMD EPYC).", "Our DFT code, RPA@r²SCAN dielectric matrix at one q-point with its ground state (6 atoms, 8 k-points, 685 empty bands, 150 eV screening cutoff): 9 s on 4 vCPUs (AMD EPYC).", "Our DFT code, DD-RSH-CAM single point (6 atoms, 64 k-points): 13 s on 16 vCPUs (AMD EPYC).", "Our DFT code, r²SCAN single point (6 atoms, 128 k-points): 6 s on 4 vCPUs (AMD EPYC).", "Our DFT code, HSE06 single point (6 atoms, 64 k-points): 6 s on 16 vCPUs (AMD EPYC).", "Our DFT code, r²SCAN single point with band energies (6 atoms, 216 k-points, bands at 4 k-points): 4 s on 4 vCPUs (AMD EPYC).", "Our DFT code, r²SCAN DFPT Γ-point phonons, permittivity and Born charges with their ground state (6 atoms, 128 k-points, further k-points of its own for the field's response): 28 s on 4 vCPUs (AMD EPYC).", "pydefect, finite-size charge corrections, 26 runs: 2 to 5 s each on 4 vCPUs, summing to 77 s.", "Its runs, timed or not, include those on the perfect crystal, and the semilocal search for the defect's structures."]}}